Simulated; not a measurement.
{"formula": "La3Sc2Sn3", "space_group": "P6_3/mcm", "property": "electric field gradients and quadrupole couplings", "method": {"name": "r²SCAN", "program": "dft", "known_error": "In our tests on 74 crystals, none a known magnet or with a U, 83 quadrupole couplings lay typically 10% from the measured ones, but small ones can be far off, and in four salts with nearly degenerate d orbitals Fe's Mössbauer splittings were mostly 1.6 to 3 times too large."}, "notes": ["The gradients are for atoms at rest. Vzz is the tensor's principal value of largest size. A coupling is the size of eQVzz/h, for the isotope's tabulated quadrupole moment Q (Stone, IAEA, INDC(NDS)-0833, 2021).", "Spin–orbit coupling is left out, which can move the gradients at and beside Sn. In our tests it moved some heavy elements' by next to nothing, and Bi's in Bi₂Se₃ by over half.", "The gradients are those of the magnetic state, whose order, uneven filling of the orbitals or slight distortion can give a site a gradient or an asymmetry that the structure's symmetry forbids. Where it makes a site's atoms differ, the largest is given. An NQR line leaves out the hyperfine field of that order, which would split it.", "The remaining notes are on the crystal's structure and ground state.", "r²SCAN can give a metal moments that are too large, or that the real one lacks, and can choose the wrong order."], "caution": "Some of these results are doubtful; see the notes after them.", "values": {"sites": {"La": {"Vzz_1e21_V_per_m2": -9.57, "asymmetry": 0.47, "isotope": "139La", "quadrupole_coupling_size_MHz": 47.7, "highest_NQR_line_MHz": 9.98}, "Sc": {"Vzz_1e21_V_per_m2": -0.36, "asymmetry": 0.0, "Vzz_axis": "along c (towards a neighbouring Sc)", "isotope": "45Sc", "quadrupole_coupling_size_MHz": 1.94, "highest_NQR_line_MHz": 0.416}, "Sn": {"Vzz_1e21_V_per_m2": -9.98, "asymmetry": 0.65}}}, "structure": {"cell": {"a": 9.216, "c": 6.504}, "sites": [["La", "6g", 0.2567, 0, 0.25], ["Sc", "4d", "1/3", "2/3", 0], ["Sn", "6g", 0.6039, 0, 0.25]], "relaxed_in": "r²SCAN", "starting_structure": "a calculated one from the Alexandria database"}, "ground_state": {"method": "r²SCAN", "program": "dft", "energy_above_hull_meV_per_atom": 73, "magnetic_order": "ferromagnetic"}, "notes_on_the_results": {"notes": ["At La and Sn, a coarser mesh of k-points may change the gradient by up to a quarter, or by 0.04 × 10²¹ V/m² where it is small."]}, "run_times": {"this_property": ["r²SCAN single point with electric field gradients, 2 runs (16 atoms, spin-polarised): 74 s (288 k-points) and 97 s (490 k-points) on 16 vCPUs."]}}